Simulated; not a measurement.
{"title": "Selective deposition: HfCp₂Cl₂ [dichlorobis(cyclopentadienyl)hafnium] on a layer of the inhibitor SiMe₂(NMe₂)₂ [bis(dimethylamino)dimethylsilane] on amorphous SiO₂ with 4.1 OH per nm²", "layer": {"each_molecule_binds_by": "SiMe₂(NMe₂)₂ + H* → SiC₄H₁₂N* + C₂H₇N", "molecules_in_the_full_cell": 3, "molecules_per_nm2": 2.1, "note": "The layer is taken as given here, whether or not it would form and last at a process's temperature."}, "notation": "A star marks what is bound to the surface, and an inhibitor's group is written as its formula in square brackets.", "series": [{"series": "Selective deposition: HfCp₂Cl₂ [dichlorobis(cyclopentadienyl)hafnium] on a layer of SiMe₂(NMe₂)₂ [bis(dimethylamino)dimethylsilane] on each surface", "what_changes": "the surface"}, {"series": "Selective deposition: each precursor on a layer of SiMe₂(NMe₂)₂ [bis(dimethylamino)dimethylsilane] on amorphous SiO₂ with 4.1 OH per nm²", "what_changes": "the precursor"}, {"series": "Selective deposition: HfCp₂Cl₂ [dichlorobis(cyclopentadienyl)hafnium] on a layer of each inhibitor on amorphous SiO₂ with 4.1 OH per nm²", "what_changes": "the inhibitor"}], "method": {"slab": "The slab was cut from a glass that the learned potential PET-MAD-S 1.6 quenched from the melt, and that r²SCAN+rVV10 relaxed to zero stress. Its lower part is held, and the cut bonds there are capped with H or OH. That potential chose which silanols to condense, and annealed the top, and r²SCAN+rVV10 then chose among several forms. Learned potentials proposed the layer's packing. For this record DFT relaxed all but the 34 held atoms of the slab's 152 (Si₃₂C₁₂H₄₅N₃O₆₀), in a periodic cell of 12.05 by 12.04 Å at 91° (1.45 nm²) that is 30 Å high. Those atoms and that height are the full layer's.", "dft": "Plane-wave PAW DFT, with a cutoff of 540 eV (around which the plane waves fade out), the Γ point alone, Gaussian smearing of 0.01 eV and a dipole correction. Each gas is one molecule in a box, at the same cutoff. Structures were converged on r²SCAN+rVV10's own forces, to 0.05 eV/Å, or at worst 0.1, unless a doubt says otherwise, by our optimiser, in which a learned potential only chooses the next point. Each energy is then a single point with a search for lower electronic states, magnetic ones included. The values in HSE06-D3(BJ), optB88-vdW, rev-vdW-DF2 and ωB97M-V are such single points on r²SCAN+rVV10's structures, and not those methods' own minima or saddles.", "search": "The structures were proposed by the potential PET-MAD (PET-MAD-S 1.6, learned from r²SCAN without spin), with D3(BJ) added. For binding, the whole precursor was dropped on the layer from up to 32 starts, and the lowest were briefly annealed with the layer. A reaction's own start counts as bound too, unless the potential's way in to it has a hump that would hinder it. A lower start behind such a hump is noted, or listed as a reaction if it binds by over 1.8 eV. Each search's energies count from the lowest, in DFT, of a few forms of the layer alone, among them any lower one that it had itself made. These reactions were searched, unless a note says otherwise: the sort that is fastest on the clean face and up to two others, at the roomiest places that the layer leaves, and the likeliest of a few sorts of attack on the inhibitor. For each, the precursor was lowered into the layer from up to 32 starts, held with its bonds half made, and annealed. The lowest structures were climbed to saddles, or scanned along those bonds. Where the top was low, the precursor was also drawn back out by stages, to look for a higher point on its way in. DFT then converged the best path's top and its products, but didn't follow the path between them. A saddle has a negative curvature in DFT along the reacting bonds, and may have soft unstable motions besides. Where none was reached, the top is a structure that springs held, without the springs' energy, which can lie above or below the true saddle. Where the way in has a top too, the values are for the one whose free energy at 500 K is estimated to be higher, and each rate takes whichever is higher by its own method and temperature. A second learned potential also annealed some of the best structures, and its structure is used where DFT found that clearly lower. A lower pose or path, or another reaction altogether, may exist.", "states": "All of these are r²SCAN+rVV10's, unless a key names another method. An atom's number is its place in the cell, and a bonded neighbour is any atom within about 1.3 times the sum of the covalent radii, which at a saddle can be a mere contact. Energies count from the surface before the step, with any arriving gas far away. A slab's gap and edges are those of the whole thin slab at its k-points, surface states and underside included, so they aren't the material's own. The dipole is the whole cell's, and is positive where its positive end is on top. The room above a site is the mean distance to the inhibitors' nearest heavy atom from points 1.5, 3 and 4.5 Å above it, each counted up to 6 Å. Positions are those of the precursor and the atoms that hold it, with the vacuum along +z.", "rates": "Rates are by transition-state theory, from each named method's energies on r²SCAN+rVV10's structures, with a value for each temperature. The spread is the range of the methods' logarithms. rev-vdW-DF2 and optB88-vdW are close kin, so their agreement shows little. Gases are ideal, with their translation, rigid rotation, symmetry number and spin. Calculated vibrations are r²SCAN+rVV10's harmonic ones, of the whole molecule and of the surface's light atoms that it engages. A small imaginary one counts as real, and any under 50 cm⁻¹ is raised to that. Estimated vibrations come from a rule of ours, which turns a gas's rigid motions into soft vibrations and is fitted to calculated ones, so their prefactors are only typical ones. On 919 calculated states, most of them outside that fit, it misses the free energy's thermal part by 12% on average (about 13-fold in a rate at 280 °C), and by far more with bulky ligands, so it's shifted to match a like calculated state where there is one. For a bulky precursor that is bonded or reacting on an insulator's layer, that shift instead comes from fits of ours to how tightly its structure is held, made on about 4,000 calculated states. With each face left out in turn, they miss those states' thermal part by 5% on average (about threefold in a rate at 250 °C). They're less sure in the most crowded states, and at a top that is no saddle. Every site is taken to cover 0.2 nm², to match the calculated one, to ignore its neighbours and to trap each molecule that strikes it while it's empty. Desorption follows from that by detailed balance. “At once” marks a constant over kT/h, about 10¹³ s⁻¹, where this theory fails and no spread is given. A reaction's rate is how fast an unreacted site is converted for good, if that were its only reaction. A product can fall back until its by-product leaves, or until a further step uses it up, which is assumed to take a second. Only the time that a site spends unreacted is counted, so a rate can exceed that step's. The rate includes the wait for a molecule, so it can't exceed the collisions, and methods that all reach that limit may still differ on the barrier. Tunnelling, other conformers and a weakly bound molecule's free gliding are left out, so the spread isn't the whole error. These are single steps on an ideal face, and not rates of growth."}, "known_errors": ["This method's transition states missed our check against measurements: r²SCAN+rVV10 put 18 of 19, mostly of small molecules on silicon and metals, lower against the gas than experiments do, and was off by 0.38 eV on average (76% of their mean size, or 3.7 decades in a rate at 250 °C), and rev-vdW-DF2 by 0.30 eV (59%). A second check judged r²SCAN+rVV10's mean errors by pass marks that we fixed beforehand. Its measurements are mostly of small molecules, and its desorptions mostly of weakly bound ones, near 200 K. The 55 free-energy barriers to desorption from metals were 22% off, mostly too high, which passes, but is no better than guessing one value for all (rev-vdW-DF2 was 30% off, mostly too low, and misses). Without Au and Ag r²SCAN+rVV10's error is 32%, which would miss. The 31 on bare oxides and graphite were 18% off, which passes (rev-vdW-DF2 was 29% off, and misses). The 20 prefactors of desorption were 1.5 decades off, mostly too high, which only just passes, but is no better than guessing one value for all. The 16 free-energy barriers to a first reaction on metals were 26% off, mostly too low, which misses (rev-vdW-DF2 was 26% off, mostly too low, and misses). The 14 free-energy barriers to a layer's decomposition on metals were 51% off, mostly too high, which misses, and is no better than guessing one value for all (rev-vdW-DF2 was 50% off, and misses). The worst was four times too high, in a perfect layer that left its fragments no free site, and 3 more layers gave no value. The 10 chances that a precursor reacts at a collision were 4.2 decades off, too high in 8, which misses, and is no better than guessing one value for all (rev-vdW-DF2 was 4.0 decades off, too high in 8, and misses). About half of those references are our estimates from the dose that saturates a face, whereas the calculation is for its best site. The 12 chances that H₂ or CH₄ reacts at a collision with a metal were 1.6 decades off, too high in 12, which passes (rev-vdW-DF2 was 1.0 decades off, too high in 10, and passes). The 43 full layers' densities were 27% off, which misses. On metals the outcome was right for 42 of 43 molecules that react on heating, and 18 of 27 that leave whole, which misses. Another 5 of its slowest cases hadn't ended. No rate was checked for a precursor of Mo, Ru or Hf, on a native oxide, or for any precursor on a layer.", "The layer is one packing in a small periodic cell, on an ideal slab, and a missing molecule repeats in every cell. A real layer has a range of gaps, and boundaries and dirt, and can spread aside to make room. A co-reactant can also change it, as by hydrolysing a silane's remaining ligands. So these numbers don't say whether a real film grows. No barrier in a layer has been checked against a measurement.", "Forty cases on layers were searched again, from another seed and with twice the effort. In r²SCAN+rVV10, 76 bound states moved by 0.06 eV on average (5% of the binding), and three were lower by 0.2 to 0.9 eV. 126 reactions' tops moved by 0.15 eV (13% of their mean distance from the gas's level): 12 were lower by 0.2 to 1.3 eV, and 14 higher by 0.2 to 1.0. So the fastest rate at 250 °C moved over a hundredfold on 17 of 75 faces. Both searches share their potentials and their rules for sites, and can miss the same path.", "Outside the rates, energies are electronic ones, extrapolated to no smearing, with no zero-point, thermal or entropy terms and no spin–orbit coupling. They hold for this slab and coverage, and the slab's size wasn't varied for this case.", "These are calculated steps on ideal slabs, and no forecast of whether or where a film grows, even where the methods agree. A rule that we built on such steps called 22 of 50 published cases of selective deposition rightly (44%), where always saying “no selectivity” gets 25.", "The SiO₂ slab isn't in its lowest form. The values here count from the slab as it was prepared, unless they say otherwise."], "doubts": ["This is one patch of 1.5 nm² of one glass, whose sites differ from each other and from other patches'. It has strained small rings, and hollows about 5 Å deep."], "on_the_full_layer": {"the_layer_alone": {"room_above_the_roomiest_site_Å": 3.6, "gap_eV": {"r²SCAN+rVV10": 3.87, "HSE06-D3(BJ)": 4.78}, "band_edges_from_the_vacuum_eV": {"r²SCAN+rVV10": {"highest_filled": -5.0, "lowest_empty": -1.13}, "HSE06-D3(BJ)": {"highest_filled": -5.66, "lowest_empty": -0.88}}, "dipole_e_Å": 0.12}, "binding": {"value": {"quantity": "adsorption energy of the whole precursor, which is negative where it binds", "eV": {"r²SCAN+rVV10": -0.86, "HSE06-D3(BJ)": -0.96, "optB88-vdW": -1.16, "rev-vdW-DF2": -0.81, "ωB97M-V": -0.99}, "agreement": "The slab's 5 methods with dispersion agree on the sign, and span 0.35 eV, or 41% of r²SCAN+rVV10's value."}, "held_by": "no bond or hydrogen bond, going by distances", "shortest_distances_Å": {"its H to the face's O": 2.32}, "height_of_its_Hf_above_the_undisturbed_layer's_highest_heavy_atom_Å": 1.4, "bader_charge_of_the_bound_molecule_e": 0.0}, "reactions": [{"sort": "exchange of its Cl with the face's O–H", "equation": "O–H* + HfCp₂Cl₂ → O–Hf(C₅H₅)₂Cl* + HCl", "outcome": "DFT converged a saddle, which in the learned potential leads from the whole precursor to the products. On the way in between the inhibitors, the potential found no hump that lay above both its own top of the reaction and a level 1.1 eV under the gas.", "doubts": ["Some of these results are doubtful; see the notes after them."], "values": [{"quantity": "energy of the saddle, from the layer and the gas apart", "eV": {"r²SCAN+rVV10": 0.83, "HSE06-D3(BJ)": 0.95, "optB88-vdW": 0.67, "rev-vdW-DF2": 1.07, "ωB97M-V": 0.58}, "agreement": "The slab's 5 methods with dispersion agree on the sign, and span 0.49 eV, or 59% of r²SCAN+rVV10's value."}, {"quantity": "barrier, from the bound precursor to the saddle", "eV": {"r²SCAN+rVV10": 1.69, "HSE06-D3(BJ)": 1.9, "optB88-vdW": 1.83, "rev-vdW-DF2": 1.88, "ωB97M-V": 1.57}, "agreement": "The slab's 5 methods with dispersion span 0.33 eV, or 20% of r²SCAN+rVV10's value."}, {"quantity": "that top less the same reaction's on the clean face, each from its own reactants apart, in its own cell and at its own best site, which needn't be the same one", "eV": {"r²SCAN+rVV10": 1.27, "HSE06-D3(BJ)": 1.41, "optB88-vdW": 1.2, "rev-vdW-DF2": 1.36, "ωB97M-V": 1.01}, "agreement": "The slab's 5 methods with dispersion agree on the sign, and span 0.40 eV, or 31% of r²SCAN+rVV10's value."}, {"quantity": "reaction energy with all the products on the surface, from the layer and the gas apart", "eV": {"r²SCAN+rVV10": 0.83, "HSE06-D3(BJ)": 0.95, "optB88-vdW": 0.66, "rev-vdW-DF2": 1.06, "ωB97M-V": 0.58}, "agreement": "The slab's 5 methods with dispersion agree on the sign, and span 0.48 eV, or 58% of r²SCAN+rVV10's value."}, {"quantity": "reaction energy with its last product in the gas, from the layer and the gas apart", "eV": {"r²SCAN+rVV10": 1.08, "HSE06-D3(BJ)": 1.1, "optB88-vdW": 0.89, "rev-vdW-DF2": 1.22, "ωB97M-V": 0.77}, "agreement": "The slab's 5 methods with dispersion agree on the sign, and span 0.45 eV, or 42% of r²SCAN+rVV10's value."}], "states": [{"state": "the reaction's top", "energy_eV": 0.83, "lengths_Å": {"H97–Cl174": 1.43, "Hf153–O96": 2.18, "O96–H97": 1.37, "Hf153–Cl174": 3.65}, "height_of_its_Hf_above_the_undisturbed_layer's_highest_heavy_atom_Å": -0.3, "bonded_neighbours_Å": {"O96": "Si74 1.64, Hf153 2.18", "H97": "Cl174 1.43", "Hf153": "O96 2.18, Cl175 2.40, 10 C at 2.42 to 2.53", "Cl174": "H97 1.43"}, "bader_charges_e": {"O96": -1.5, "H97": 0.48, "Hf153": 2.3, "Cl174": -0.56}, "gap_eV": {"r²SCAN+rVV10": 2.78, "HSE06-D3(BJ)": 3.84}, "dipole_e_Å": 0.07}, {"state": "the products on the surface", "energy_eV": 0.83, "lengths_Å": {"H97–Cl174": 1.41, "Hf153–O96": 2.17, "O96–H97": 1.41, "Hf153–Cl174": 3.66}, "height_of_its_Hf_above_the_undisturbed_layer's_highest_heavy_atom_Å": -0.3, "bonded_neighbours_Å": {"O96": "Si74 1.63, Hf153 2.17", "H97": "Cl174 1.41", "Hf153": "O96 2.17, Cl175 2.40, 10 C at 2.42 to 2.53", "Cl174": "H97 1.41"}, "bader_charges_e": {"O96": -1.5, "H97": 0.47, "Hf153": 2.3, "Cl174": -0.54}, "gap_eV": {"r²SCAN+rVV10": 2.8, "HSE06-D3(BJ)": 3.85}, "dipole_e_Å": 0.07}, {"state": "the surface without what leaves", "energy_eV": 1.08, "lengths_Å": {"Hf153–O96": 2.02}, "height_of_its_Hf_above_the_undisturbed_layer's_highest_heavy_atom_Å": -0.4, "bonded_neighbours_Å": {"O96": "Si74 1.60, Hf153 2.02", "Hf153": "O96 2.02, Cl175 2.41, 10 C at 2.44 to 2.55"}, "bader_charges_e": {"O96": -1.51, "Hf153": 2.34}, "gap_eV": {"r²SCAN+rVV10": 3.11, "HSE06-D3(BJ)": 4.17}, "dipole_e_Å": 0.18}], "positions_Å": {"the reaction's top": "Si74 7.34 1.84 14.95; O96 7.20 2.51 16.43; H97 8.33 3.12 16.90; Hf153 6.51 1.74 18.35; C154 4.25 2.30 19.34; C155 4.33 2.91 18.07; C156 4.40 1.89 17.10; C157 4.43 0.65 17.77; C158 4.32 0.90 19.16; H159 4.22 2.82 20.29; H160 4.36 3.96 17.88; H161 4.45 2.02 16.03; H162 4.48 -0.32 17.30; H163 4.30 0.16 19.95; C164 7.43 0.12 20.03; C165 6.84 -0.68 19.03; C166 7.53 -0.44 17.82; C167 8.59 0.46 18.10; C168 8.53 0.80 19.46; H169 7.10 0.20 21.06; H170 5.99 -1.33 19.15; H171 7.33 -0.91 16.87; H172 9.26 0.88 17.37; H173 9.16 1.51 19.96; Cl174 9.52 3.63 17.52; Cl175 7.03 3.40 20.00"}, "notes_on_the_results": {"doubts": ["Its saddle is so flat that the precursor's and the reacting atoms' vibrations show no unstable mode, so it may be only a shoulder."]}}, {"sort": "exchange of its C₅H₅ with the face's O–H", "equation": "O–H* + HfCp₂Cl₂ → O–Hf(C₅H₅)Cl₂* + CpH"}, {"sort": "an attack across the Si–O bond that anchors the inhibitor", "equation": "O–[C₄H₁₂NSi]* + HfCp₂Cl₂ → O–Hf(C₅H₅)₂Cl* + [C₄H₁₂NSi]Cl"}], "rates": {"celsius": [150, 250, 350], "gas_pressure_Pa": 10, "log10_collisions_with_a_site_per_second": [4.1, 4.1, 4.0], "the_whole_molecule": {"vibrations": "estimated", "entropy_of_adsorption_J_per_mol_K_at_250_C_and_1_bar": -187, "desorption": {"log10_prefactor_per_second_at_250_C": 17.6, "arrhenius_activation_energy_eV_at_250_C": {"r²SCAN+rVV10": 0.75, "rev-vdW-DF2": 0.7, "optB88-vdW": 1.05, "HSE06-D3(BJ)": 0.84, "ωB97M-V": 0.88}, "log10_rate_constant_per_second": {"r²SCAN+rVV10": [8.7, 10.4, 11.6], "rev-vdW-DF2": [9.3, 10.9, 12.0], "optB88-vdW": [5.1, 7.5, 9.1], "HSE06-D3(BJ)": [7.6, 9.5, 10.8], "ωB97M-V": [7.2, 9.2, 10.5], "spread": [4.2, 3.4, 2.9]}}, "log10_share_of_sites_taken_if_it_did_not_react": {"r²SCAN+rVV10": [-4.6, -6.4, -7.5], "rev-vdW-DF2": [-5.2, -6.9, -8.0], "optB88-vdW": [-1.0, -3.5, -5.1], "HSE06-D3(BJ)": [-3.5, -5.5, -6.8], "ωB97M-V": [-3.1, -5.1, -6.5], "spread": [4.2, 3.4, 2.9]}}, "reactions": [{"equation": "O–H* + HfCp₂Cl₂ → O–Hf(C₅H₅)₂Cl* + HCl", "vibrations": "estimated", "over_its_transition_state_from_the_bound_molecule": {"log10_prefactor_per_second_at_250_C": 11.0, "arrhenius_activation_energy_eV_at_250_C": {"r²SCAN+rVV10": 1.57, "rev-vdW-DF2": 1.76, "optB88-vdW": 1.72, "HSE06-D3(BJ)": 1.79, "ωB97M-V": 1.46}, "log10_rate_constant_per_second": {"r²SCAN+rVV10": [-7.7, -4.1, -1.7], "rev-vdW-DF2": [-10.0, -6.0, -3.2], "optB88-vdW": [-9.4, -5.5, -2.8], "HSE06-D3(BJ)": [-10.2, -6.2, -3.4], "ωB97M-V": [-6.3, -3.0, -0.8], "spread": [3.9, 3.2, 2.6]}}, "log10_reverse_rate_constant_per_second": {"r²SCAN+rVV10": ["at once", 13.0, 12.9], "rev-vdW-DF2": ["at once", 12.9, 12.9], "optB88-vdW": ["at once", 12.9, 12.9], "HSE06-D3(BJ)": ["at once", 13.0, 12.9], "ωB97M-V": ["at once", 12.9, 12.9], "spread": [null, 0.1, 0.0]}, "desorption_of_its_by_product": "at once", "log10_chance_that_a_colliding_molecule_reacts_before_it_leaves": {"r²SCAN+rVV10": [-16.6, -14.6, -13.3], "rev-vdW-DF2": [-19.3, -16.9, -15.2], "optB88-vdW": [-14.6, -13.0, -12.0], "HSE06-D3(BJ)": [-17.9, -15.7, -14.2], "ωB97M-V": [-13.5, -12.2, -11.3], "spread": [5.8, 4.7, 3.9]}, "log10_rate_per_site_per_second_if_it_were_the_only_reaction": {"r²SCAN+rVV10": [-12.5, -10.5, -9.2], "rev-vdW-DF2": [-15.2, -12.8, -11.2], "optB88-vdW": [-10.5, -9.0, -7.9], "HSE06-D3(BJ)": [-13.8, -11.6, -10.2], "ωB97M-V": [-9.4, -8.1, -7.3], "spread": [5.8, 4.7, 3.9]}}, {"equation": "O–H* + HfCp₂Cl₂ → O–Hf(C₅H₅)Cl₂* + CpH"}, {"equation": "O–[C₄H₁₂NSi]* + HfCp₂Cl₂ → O–Hf(C₅H₅)₂Cl* + [C₄H₁₂NSi]Cl, where the inhibitor's group is in square brackets", "vibrations": "estimated", "over_its_transition_state_from_the_bound_molecule": {"log10_prefactor_per_second_at_250_C": 10.9, "log10_rate_constant_per_second": {"r²SCAN+rVV10": [-27.6, -20.3, -15.3], "rev-vdW-DF2": [-26.8, -19.6, -14.7], "optB88-vdW": [-26.8, -19.6, -14.7], "HSE06-D3(BJ)": [-28.3, -20.8, -15.7], "ωB97M-V": [-25.5, -18.5, -13.8], "spread": [2.8, 2.3, 1.9]}}, "log10_rate_per_site_per_second_if_it_were_the_only_reaction": {"r²SCAN+rVV10": [-32.2, -26.6, -22.8], "rev-vdW-DF2": [-32.0, -26.5, -22.7], "optB88-vdW": [-27.8, -23.1, -19.8], "HSE06-D3(BJ)": [-31.8, -26.3, -22.5], "ωB97M-V": [-28.5, -23.6, -20.3], "spread": [4.4, 3.5, 3.0]}}]}}, "on_the_layer_with_one_molecule_missing": {"the_layer_alone": {"room_above_the_roomiest_site_Å": 5.0, "gap_eV": {"r²SCAN+rVV10": 3.87, "HSE06-D3(BJ)": 4.79}, "band_edges_from_the_vacuum_eV": {"r²SCAN+rVV10": {"highest_filled": -5.25, "lowest_empty": -1.38}, "HSE06-D3(BJ)": {"highest_filled": -5.95, "lowest_empty": -1.16}}, "dipole_e_Å": -0.1}, "binding": {"value": {"quantity": "adsorption energy of the whole precursor, which is negative where it binds", "eV": {"r²SCAN+rVV10": -0.87, "HSE06-D3(BJ)": -0.99, "optB88-vdW": -1.12, "rev-vdW-DF2": -0.81, "ωB97M-V": -0.98}, "agreement": "The slab's 5 methods with dispersion agree on the sign, and span 0.31 eV, or 36% of r²SCAN+rVV10's value."}, "held_by": "no bond or hydrogen bond, going by distances", "shortest_distances_Å": {"its H to the face's O": 2.32}, "height_of_its_Hf_above_the_undisturbed_layer's_highest_heavy_atom_Å": 0.6, "bader_charge_of_the_bound_molecule_e": 0.0, "notes_on_the_results": {"doubts": ["The search met a form of the layer that lies 0.30 eV below the one that it was given, and its energies count from that."]}}, "reactions": [{"sort": "exchange of its Cl with the face's O–H", "equation": "O–H* + HfCp₂Cl₂ → O–Hf(C₅H₅)₂Cl* + HCl", "outcome": "DFT converged a saddle, which in the learned potential leads from the whole precursor to the products. On the way in between the inhibitors, the potential found no hump that lay above both its own top of the reaction and a level 1.1 eV under the gas.", "values": [{"quantity": "energy of the saddle, from the layer and the gas apart", "eV": {"r²SCAN+rVV10": 0.34, "HSE06-D3(BJ)": 0.21, "optB88-vdW": 0.08, "rev-vdW-DF2": 0.46, "ωB97M-V": 0.17}, "agreement": "The slab's 5 methods with dispersion agree on the sign, and span 0.38 eV, or 112% of r²SCAN+rVV10's value."}, {"quantity": "barrier, from the bound precursor to the saddle", "eV": {"r²SCAN+rVV10": 1.2, "HSE06-D3(BJ)": 1.2, "optB88-vdW": 1.2, "rev-vdW-DF2": 1.26, "ωB97M-V": 1.15}, "agreement": "The slab's 5 methods with dispersion span 0.11 eV, or 9% of r²SCAN+rVV10's value."}, {"quantity": "that top less the same reaction's on the clean face, each from its own reactants apart, in its own cell and at its own best site, which needn't be the same one", "eV": {"r²SCAN+rVV10": 0.78, "HSE06-D3(BJ)": 0.68, "optB88-vdW": 0.61, "rev-vdW-DF2": 0.75, "ωB97M-V": 0.61}, "agreement": "The slab's 5 methods with dispersion agree on the sign, and span 0.17 eV, or 22% of r²SCAN+rVV10's value."}, {"quantity": "reaction energy with all the products on the surface, from the layer and the gas apart", "eV": {"r²SCAN+rVV10": -0.08, "HSE06-D3(BJ)": -0.21, "optB88-vdW": -0.43, "rev-vdW-DF2": 0.01, "ωB97M-V": -0.31}, "agreement": "The slab's 5 methods with dispersion lie on both sides of zero, and span 0.44 eV, about a value near zero."}, {"quantity": "reaction energy with its last product in the gas, from the layer and the gas apart", "eV": {"r²SCAN+rVV10": 0.09, "HSE06-D3(BJ)": -0.07, "optB88-vdW": -0.2, "rev-vdW-DF2": 0.15, "ωB97M-V": -0.13}, "agreement": "The slab's 5 methods with dispersion disagree on the sign, and span 0.35 eV, about a value near zero."}], "states": [{"state": "the reaction's top", "energy_eV": 0.34, "lengths_Å": {"H93–Cl158": 1.72, "Hf136–O92": 2.23, "O92–H93": 1.06, "Hf136–Cl158": 3.14}, "height_of_its_Hf_above_the_undisturbed_layer's_highest_heavy_atom_Å": -0.9, "bonded_neighbours_Å": {"O92": "H93 1.06, Si71 1.63, Hf136 2.23", "H93": "O92 1.06", "Hf136": "O92 2.23, Cl157 2.42, Cl158 3.14, 10 C at 2.46 to 2.53", "Cl158": "Hf136 3.14"}, "bader_charges_e": {"O92": -1.5, "H93": 0.6, "Hf136": 2.29, "Cl158": -0.7}, "gap_eV": {"r²SCAN+rVV10": 2.71, "HSE06-D3(BJ)": 3.75}, "dipole_e_Å": -0.01}, {"state": "the products on the surface", "energy_eV": -0.08, "lengths_Å": {"H93–Cl158": 1.29, "Hf136–O92": 2.02, "O92–H93": 5.3, "Hf136–Cl158": 4.91}, "height_of_its_Hf_above_the_undisturbed_layer's_highest_heavy_atom_Å": -1.1, "bonded_neighbours_Å": {"O92": "Si71 1.59, Hf136 2.02", "H93": "Cl158 1.29", "Hf136": "O92 2.02, Cl157 2.41, 10 C at 2.46 to 2.53", "Cl158": "H93 1.29"}, "bader_charges_e": {"O92": -1.53, "H93": 0.36, "Hf136": 2.33, "Cl158": -0.37}, "gap_eV": {"r²SCAN+rVV10": 3.17, "HSE06-D3(BJ)": 4.23}, "dipole_e_Å": -0.08}, {"state": "the surface without what leaves", "energy_eV": 0.09, "lengths_Å": {"Hf136–O92": 1.99}, "height_of_its_Hf_above_the_undisturbed_layer's_highest_heavy_atom_Å": -1.2, "bonded_neighbours_Å": {"O92": "Si71 1.60, Hf136 1.99", "Hf136": "O92 1.99, Cl157 2.44, 10 C at 2.47 to 2.53"}, "bader_charges_e": {"O92": -1.51, "Hf136": 2.34}, "gap_eV": {"r²SCAN+rVV10": 3.11, "HSE06-D3(BJ)": 4.18}, "dipole_e_Å": 0.28}], "positions_Å": {"the reaction's top": "Si71 10.25 0.58 14.45; O92 10.98 0.65 15.91; H93 12.04 0.73 15.93; Hf136 10.83 0.06 18.05; C137 11.26 1.32 20.16; C138 11.96 2.00 19.13; C139 10.99 2.54 18.24; C140 9.71 2.19 18.71; C141 9.88 1.41 19.89; H142 11.72 0.82 20.99; H143 13.02 2.07 19.02; H144 11.19 3.08 17.33; H145 8.78 2.40 18.22; H146 9.08 0.97 20.47; C147 12.21 -1.98 17.68; C148 12.51 -1.49 18.97; C149 11.36 -1.69 19.78; C150 10.35 -2.25 18.97; C151 10.88 -2.44 17.67; H152 12.89 -1.94 16.84; H153 13.45 -1.06 19.28; H154 11.26 -1.45 20.83; H155 9.34 -2.47 19.28; H156 10.34 -2.82 16.82; Cl157 8.50 -0.34 17.53; Cl158 13.59 0.62 16.66"}, "notes_on_the_results": {"doubts": ["The search met a form of the layer that lies 0.30 eV below the one that it was given, and its energies count from that."]}}, {"sort": "exchange of its C₅H₅ with the face's O–H", "equation": "O–H* + HfCp₂Cl₂ → O–Hf(C₅H₅)Cl₂* + CpH", "outcome": "DFT converged a saddle, which in the learned potential leads from the whole precursor to the products. On the way in between the inhibitors, the potential found no hump that lay above both its own top of the reaction and a level 1.1 eV under the gas.", "values": [{"quantity": "energy of the saddle, from the layer and the gas apart", "eV": {"r²SCAN+rVV10": 0.65, "HSE06-D3(BJ)": 0.63, "optB88-vdW": 0.33, "rev-vdW-DF2": 0.77, "ωB97M-V": 0.61}, "agreement": "The slab's 5 methods with dispersion agree on the sign, and span 0.44 eV, or 68% of r²SCAN+rVV10's value."}, {"quantity": "barrier, from the bound precursor to the saddle", "eV": {"r²SCAN+rVV10": 1.51, "HSE06-D3(BJ)": 1.62, "optB88-vdW": 1.45, "rev-vdW-DF2": 1.58, "ωB97M-V": 1.59}, "agreement": "The slab's 5 methods with dispersion span 0.17 eV, or 11% of r²SCAN+rVV10's value."}, {"quantity": "that top less the same reaction's on the clean face, each from its own reactants apart, in its own cell and at its own best site, which needn't be the same one", "eV": {"r²SCAN+rVV10": 0.57, "HSE06-D3(BJ)": 0.51, "optB88-vdW": 0.42, "rev-vdW-DF2": 0.56, "ωB97M-V": 0.42}, "agreement": "The slab's 5 methods with dispersion agree on the sign, and span 0.15 eV, or 26% of r²SCAN+rVV10's value."}, {"quantity": "reaction energy with all the products on the surface, from the layer and the gas apart", "eV": {"r²SCAN+rVV10": -0.77, "HSE06-D3(BJ)": -1.02, "optB88-vdW": -1.3, "rev-vdW-DF2": -0.77, "ωB97M-V": -0.97}, "agreement": "The slab's 5 methods with dispersion agree on the sign, and span 0.53 eV, or 69% of r²SCAN+rVV10's value."}, {"quantity": "reaction energy with its last product in the gas, from the layer and the gas apart", "eV": {"r²SCAN+rVV10": -0.34, "HSE06-D3(BJ)": -0.53, "optB88-vdW": -0.72, "rev-vdW-DF2": -0.36, "ωB97M-V": -0.49}, "agreement": "The slab's 5 methods with dispersion agree on the sign, and span 0.38 eV, or 112% of r²SCAN+rVV10's value."}], "states": [{"state": "the reaction's top", "energy_eV": 0.65, "lengths_Å": {"H93–C137": 1.33, "Hf136–O92": 2.15, "O92–H93": 1.3, "Hf136–C137": 3.59, "Hf136–C138": 3.48, "Hf136–C139": 2.83, "Hf136–C140": 2.52, "Hf136–C141": 3.13}, "height_of_its_Hf_above_the_undisturbed_layer's_highest_heavy_atom_Å": -0.9, "bonded_neighbours_Å": {"O92": "Si71 1.63, Hf136 2.15", "H93": "C137 1.33", "Hf136": "O92 2.15, Cl157 2.42, Cl158 2.44, C147 2.46, C148 2.46, C149 2.49, C151 2.49, C150 2.50, C140 2.52, C139 2.83", "C137": "H142 1.08, H93 1.33, C141 1.43, C138 1.44"}, "bader_charges_e": {"O92": -1.48, "H93": 0.43, "Hf136": 2.38, "C137": -0.2}, "gap_eV": {"r²SCAN+rVV10": 2.26, "HSE06-D3(BJ)": 3.32}, "dipole_e_Å": -0.3}, {"state": "the products on the surface", "energy_eV": -0.77, "lengths_Å": {"H93–C137": 1.1, "Hf136–O92": 1.95, "O92–H93": 5.78, "Hf136–C137": 6.03, "Hf136–C138": 5.82, "Hf136–C139": 5.76, "Hf136–C140": 6.02, "Hf136–C141": 6.09}, "height_of_its_Hf_above_the_undisturbed_layer's_highest_heavy_atom_Å": -1.4, "bonded_neighbours_Å": {"O92": "Si71 1.61, Hf136 1.95", "H93": "C137 1.10", "Hf136": "O92 1.95, Cl157 2.35, Cl158 2.35, C149 2.48, C148 2.48, C151 2.49, C150 2.49, C147 2.49", "C137": "H142 1.10, H93 1.10, C141 1.49, C138 1.49"}, "bader_charges_e": {"O92": -1.49, "H93": 0.04, "Hf136": 2.41, "C137": 0.0}, "gap_eV": {"r²SCAN+rVV10": 3.31, "HSE06-D3(BJ)": 4.14}, "dipole_e_Å": -0.26}, {"state": "the surface without what leaves", "energy_eV": -0.34, "lengths_Å": {"Hf136–O92": 1.95}, "height_of_its_Hf_above_the_undisturbed_layer's_highest_heavy_atom_Å": -1.4, "bonded_neighbours_Å": {"O92": "Si71 1.61, Hf136 1.95", "Hf136": "O92 1.95, Cl157 2.34, Cl158 2.35, C149 2.48, C148 2.48, C150 2.49, C151 2.49, C147 2.49"}, "bader_charges_e": {"O92": -1.49, "Hf136": 2.41}, "gap_eV": {"r²SCAN+rVV10": 3.26, "HSE06-D3(BJ)": 4.31}, "dipole_e_Å": -0.16}], "notes_on_the_results": {"doubts": ["The search met a form of the layer that lies 0.30 eV below the one that it was given, and its energies count from that."]}}, {"sort": "an attack across the Si–O bond that anchors the inhibitor", "equation": "O–[C₄H₁₂NSi]* + HfCp₂Cl₂ → O–Hf(C₅H₅)₂Cl* + [C₄H₁₂NSi]Cl", "outcome": "DFT converged a saddle, which in the learned potential leads from the whole precursor to the products. On the way in between the inhibitors, the potential found no hump that lay above both its own top of the reaction and a level 1.1 eV under the gas.", "values": [{"quantity": "energy of the saddle, from the layer and the gas apart", "eV": {"r²SCAN+rVV10": 2.2, "HSE06-D3(BJ)": 2.2, "optB88-vdW": 1.75, "rev-vdW-DF2": 2.15, "ωB97M-V": 2.06}, "agreement": "The slab's 5 methods with dispersion agree on the sign, and span 0.45 eV, or 20% of r²SCAN+rVV10's value."}, {"quantity": "barrier, from the bound precursor to the saddle", "eV": {"r²SCAN+rVV10": 3.06, "HSE06-D3(BJ)": 3.19, "optB88-vdW": 2.87, "rev-vdW-DF2": 2.96, "ωB97M-V": 3.04}, "agreement": "The slab's 5 methods with dispersion span 0.32 eV, or 10% of r²SCAN+rVV10's value."}, {"quantity": "reaction energy with all the products on the surface, from the layer and the gas apart", "eV": {"r²SCAN+rVV10": 0.07, "HSE06-D3(BJ)": -0.07, "optB88-vdW": -0.32, "rev-vdW-DF2": 0.06, "ωB97M-V": -0.13}, "agreement": "The slab's 5 methods with dispersion disagree on the sign, and span 0.39 eV, about a value near zero."}, {"quantity": "reaction energy with its last product in the gas, from the layer and the gas apart", "eV": {"r²SCAN+rVV10": 0.24, "HSE06-D3(BJ)": 0.19, "optB88-vdW": 0.17, "rev-vdW-DF2": 0.25, "ωB97M-V": 0.14}, "agreement": "The slab's 5 methods with dispersion agree on the sign, and span 0.11 eV, or 46% of r²SCAN+rVV10's value."}], "states": [{"state": "the reaction's top", "energy_eV": 2.2, "lengths_Å": {"Si118–Cl157": 2.43, "Hf136–O99": 2.31, "Si118–O99": 2.14, "Hf136–Cl157": 2.64}, "height_of_its_Hf_above_the_undisturbed_layer's_highest_heavy_atom_Å": -1.1, "bonded_neighbours_Å": {"O99": "Si79 1.61, Si118 2.14, Hf136 2.31", "Si118": "N128 1.75, C119 1.85, C123 1.88, O99 2.14, Cl157 2.43", "Hf136": "O99 2.31, O80 2.47, Cl158 2.43, Cl157 2.64, C139 2.46, C138 2.50, C147 2.51, C150 2.51, C151 2.51, C148 2.52, C149 2.53", "Cl157": "Si118 2.43, Hf136 2.64"}, "bader_charges_e": {"O99": -1.59, "Si118": 2.94, "Hf136": 2.33, "Cl157": -0.71}, "gap_eV": {"r²SCAN+rVV10": 3.0, "HSE06-D3(BJ)": 3.76}, "dipole_e_Å": -0.7}, {"state": "the products on the surface", "energy_eV": 0.07, "lengths_Å": {"Si118–Cl157": 2.09, "Hf136–O99": 2.04, "Si118–O99": 4.65, "Hf136–Cl157": 5.07}, "height_of_its_Hf_above_the_undisturbed_layer's_highest_heavy_atom_Å": -0.7, "bonded_neighbours_Å": {"O99": "Si79 1.60, Hf136 2.04", "Si118": "N128 1.74, C119 1.85, C123 1.86, Cl157 2.09", "Hf136": "O99 2.04, Cl158 2.40, 10 C at 2.50 to 2.55", "Cl157": "Si118 2.09"}, "bader_charges_e": {"O99": -1.52, "Si118": 3.01, "Hf136": 2.33, "Cl157": -0.8}, "gap_eV": {"r²SCAN+rVV10": 3.35, "HSE06-D3(BJ)": 4.43}, "dipole_e_Å": -0.33}, {"state": "the surface without what leaves", "energy_eV": 0.24, "lengths_Å": {"Hf136–O99": 1.96}, "height_of_its_Hf_above_the_undisturbed_layer's_highest_heavy_atom_Å": -1.1, "bonded_neighbours_Å": {"O99": "Si79 1.60, Hf136 1.96", "Hf136": "O99 1.96, Cl158 2.45, 10 C at 2.48 to 2.54"}, "bader_charges_e": {"O99": -1.5, "Hf136": 2.33}, "gap_eV": {"r²SCAN+rVV10": 3.07, "HSE06-D3(BJ)": 4.13}, "dipole_e_Å": 0.08}], "notes_on_the_results": {"doubts": ["The search met a form of the layer that lies 0.30 eV below the one that it was given, and its energies count from that."]}}], "rates": {"celsius": [150, 250, 350], "gas_pressure_Pa": 10, "log10_collisions_with_a_site_per_second": [4.1, 4.1, 4.0], "the_whole_molecule": {"vibrations": "estimated", "entropy_of_adsorption_J_per_mol_K_at_250_C_and_1_bar": -187, "desorption": {"log10_prefactor_per_second_at_250_C": 17.6, "arrhenius_activation_energy_eV_at_250_C": {"r²SCAN+rVV10": 0.75, "rev-vdW-DF2": 0.69, "optB88-vdW": 1.01, "HSE06-D3(BJ)": 0.87, "ωB97M-V": 0.87}, "log10_rate_constant_per_second": {"r²SCAN+rVV10": [8.6, 10.4, 11.5], "rev-vdW-DF2": [9.4, 11.0, 12.0], "optB88-vdW": [5.6, 8.0, 9.5], "HSE06-D3(BJ)": [7.2, 9.2, 10.6], "ωB97M-V": [7.3, 9.3, 10.6], "spread": [3.8, 3.0, 2.5]}}, "log10_share_of_sites_taken_if_it_did_not_react": {"r²SCAN+rVV10": [-4.5, -6.3, -7.5], "rev-vdW-DF2": [-5.2, -6.9, -8.0], "optB88-vdW": [-1.5, -3.9, -5.5], "HSE06-D3(BJ)": [-3.1, -5.1, -6.5], "ωB97M-V": [-3.2, -5.2, -6.6], "spread": [3.7, 3.0, 2.5]}}, "reactions": [{"equation": "O–H* + HfCp₂Cl₂ → O–Hf(C₅H₅)₂Cl* + HCl", "vibrations": "calculated and estimated", "over_its_transition_state_from_the_bound_molecule": {"log10_prefactor_per_second_at_250_C": 11.7, "arrhenius_activation_energy_eV_at_250_C": {"r²SCAN+rVV10": 1.16, "rev-vdW-DF2": 1.22, "optB88-vdW": 1.15, "HSE06-D3(BJ)": 1.16, "ωB97M-V": 1.11}, "log10_rate_constant_per_second": {"r²SCAN+rVV10": [-2.1, 0.6, 2.4], "rev-vdW-DF2": [-2.8, 0.0, 1.9], "optB88-vdW": [-2.0, 0.6, 2.4], "HSE06-D3(BJ)": [-2.1, 0.6, 2.4], "ωB97M-V": [-1.5, 1.0, 2.8], "spread": [1.3, 1.0, 0.9]}}, "log10_reverse_rate_constant_per_second": {"r²SCAN+rVV10": [6.8, 7.9, 8.6], "rev-vdW-DF2": [6.4, 7.6, 8.3], "optB88-vdW": [5.7, 7.0, 7.8], "HSE06-D3(BJ)": [6.7, 7.8, 8.5], "ωB97M-V": [6.0, 7.2, 8.0], "spread": [1.1, 0.9, 0.8]}, "desorption_of_its_by_product": "at once", "log10_chance_that_a_colliding_molecule_reacts_before_it_leaves": {"r²SCAN+rVV10": [-10.7, -9.8, -9.2], "rev-vdW-DF2": [-12.2, -11.0, -10.2], "optB88-vdW": [-7.7, -7.4, -7.1], "HSE06-D3(BJ)": [-9.3, -8.6, -8.2], "ωB97M-V": [-8.8, -8.3, -7.9], "spread": [4.5, 3.6, 3.1]}, "log10_rate_per_site_per_second_if_it_were_the_only_reaction": {"r²SCAN+rVV10": [-6.6, -5.8, -5.2], "rev-vdW-DF2": [-8.0, -6.9, -6.1], "optB88-vdW": [-3.6, -3.3, -3.1], "HSE06-D3(BJ)": [-5.1, -4.6, -4.2], "ωB97M-V": [-4.7, -4.2, -3.8], "spread": [4.4, 3.6, 3.0]}}, {"equation": "O–H* + HfCp₂Cl₂ → O–Hf(C₅H₅)Cl₂* + CpH", "vibrations": "calculated and estimated", "over_its_transition_state_from_the_bound_molecule": {"log10_prefactor_per_second_at_250_C": 12.3, "log10_rate_constant_per_second": {"r²SCAN+rVV10": [-4.3, -1.1, 1.0], "rev-vdW-DF2": [-5.0, -1.7, 0.5], "optB88-vdW": [-3.5, -0.5, 1.6], "HSE06-D3(BJ)": [-5.5, -2.1, 0.2], "ωB97M-V": [-5.2, -1.8, 0.5], "spread": [2.0, 1.6, 1.4]}}, "log10_rate_per_site_per_second_if_it_were_the_only_reaction": {"r²SCAN+rVV10": [-8.8, -7.4, -6.5], "rev-vdW-DF2": [-10.3, -8.6, -7.5], "optB88-vdW": [-5.1, -4.4, -3.9], "HSE06-D3(BJ)": [-8.6, -7.3, -6.3], "ωB97M-V": [-8.3, -7.1, -6.1], "spread": [5.2, 4.2, 3.6]}}, {"equation": "O–[C₄H₁₂NSi]* + HfCp₂Cl₂ → O–Hf(C₅H₅)₂Cl* + [C₄H₁₂NSi]Cl, where the inhibitor's group is in square brackets", "vibrations": "estimated", "over_its_transition_state_from_the_bound_molecule": {"log10_prefactor_per_second_at_250_C": 12.2, "log10_rate_constant_per_second": {"r²SCAN+rVV10": [-24.0, -17.1, -12.4], "rev-vdW-DF2": [-22.7, -16.1, -11.5], "optB88-vdW": [-21.7, -15.2, -10.8], "HSE06-D3(BJ)": [-25.5, -18.3, -13.4], "ωB97M-V": [-23.7, -16.9, -12.2], "spread": [3.8, 3.1, 2.6]}}, "log10_rate_per_site_per_second_if_it_were_the_only_reaction": {"r²SCAN+rVV10": [-28.5, -23.4, -19.9], "rev-vdW-DF2": [-28.0, -23.0, -19.5], "optB88-vdW": [-23.2, -19.1, -16.3], "HSE06-D3(BJ)": [-28.6, -23.4, -19.9], "ωB97M-V": [-26.9, -22.1, -18.8], "spread": [5.4, 4.3, 3.6]}}]}}, "run_times": ["annealing of the layer with the learned potential PET-MAD and D3(BJ), 2 runs (135 to 152 atoms): 984 to 1,276 s each on 16 vCPUs (AMD EPYC).", "search for the precursor's poses on the layer with the learned potential PET-MAD and D3(BJ), 2 runs (158 to 175 atoms): 909 to 1,108 s each on 16 vCPUs (AMD EPYC).", "search for the precursor's reaction in the layer with the learned potential PET-MAD and D3(BJ), 6 runs (158 to 175 atoms): 2,716 to 4,083 s each on 16 vCPUs (AMD EPYC, Intel Xeon).", "r²SCAN+rVV10 relaxation of a molecule in the DFT code, with the learned potential PET-MAD choosing the steps (23 atoms): 36 s on 16 vCPUs (AMD EPYC).", "r²SCAN+rVV10 single point of a molecule in the DFT code, with a search for lower electronic states (23 atoms): 37 s on 16 vCPUs (AMD EPYC).", "r²SCAN+rVV10 relaxation, with the learned potential PET-MAD choosing the steps, 24 runs (135 to 175 atoms): 20 to 321 s each on 16 vCPUs (AMD EPYC, Intel Xeon).", "anneals by molecular dynamics, and relaxations with a learned potential, and not DFT, 8 runs (158 to 175 atoms): 122 to 197 s each on one shared H100.", "r²SCAN+rVV10 single point, with a search for lower electronic states, 22 runs (135 to 175 atoms): 89 to 434 s each on 16 vCPUs (AMD EPYC, Intel Xeon).", "r²SCAN+rVV10 search for a saddle in the DFT code, with the learned potential PET-MAD choosing the steps, 10 runs (158 to 175 atoms): 100 to 883 s each on 16 vCPUs (AMD EPYC, Intel Xeon).", "r²SCAN+rVV10 relaxation of a molecule in the DFT code, with the learned potential PET-MAD choosing the steps, 4 runs (2 to 19 atoms): 15 to 60 s each on 8 vCPUs (AMD EPYC, Intel Xeon).", "r²SCAN+rVV10 single point of a molecule in the DFT code, with a search for lower electronic states, 4 runs (2 to 19 atoms): 16 to 59 s each on 8 vCPUs (AMD EPYC, Intel Xeon).", "rev-vdW-DF2 single point, with a search for lower electronic states, 2 runs (135 to 152 atoms): 54 to 57 s each on 16 vCPUs (AMD EPYC).", "optB88-vdW single point, with a search for lower electronic states, 2 runs (135 to 152 atoms): 48 to 66 s each on 16 vCPUs (AMD EPYC).", "HSE06-D3(BJ) single point, with a search for lower electronic states (152 atoms): 14 s on one H200.", "ωB97M-V single point, with a search for lower electronic states, 2 runs (135 to 152 atoms): 31 to 32 s each on one H100.", "rev-vdW-DF2 single point of a molecule in the DFT code, with a search for lower electronic states (23 atoms): 25 s on 16 vCPUs (AMD EPYC).", "optB88-vdW single point of a molecule in the DFT code, with a search for lower electronic states (23 atoms): 30 s on 16 vCPUs (AMD EPYC).", "HSE06-D3(BJ) single point of a molecule in the DFT code, with a search for lower electronic states (23 atoms): 10 s on one H200.", "ωB97M-V single point of a molecule in the DFT code, with a search for lower electronic states (23 atoms): 17 s on one H200.", "rev-vdW-DF2 single point of a molecule in the DFT code, with a search for lower electronic states, 4 runs (2 to 19 atoms): 15 to 32 s each on 8 vCPUs (AMD EPYC).", "optB88-vdW single point of a molecule in the DFT code, with a search for lower electronic states, 4 runs (2 to 19 atoms): 11 to 30 s each on 8 vCPUs (AMD EPYC).", "HSE06-D3(BJ) single point of a molecule in the DFT code, with a search for lower electronic states, 4 runs (2 to 19 atoms): 14 to 45 s each on 8 vCPUs (AMD EPYC).", "ωB97M-V single point of a molecule in the DFT code, with a search for lower electronic states, 4 runs (2 to 19 atoms): 35 to 106 s each on 8 vCPUs (AMD EPYC).", "rev-vdW-DF2 single points on 10 structures in the DFT code, with a search for lower electronic states, 2 runs (158 to 175 atoms): 813 to 1,555 s each on 16 vCPUs (Intel Xeon).", "optB88-vdW single points on 10 structures in the DFT code, with a search for lower electronic states, 2 runs (158 to 175 atoms): 597 to 1,708 s each on 16 vCPUs (AMD EPYC, Intel Xeon).", "HSE06-D3(BJ) single points on 10 structures in the DFT code, with a search for lower electronic states, 2 runs (158 to 175 atoms): 2,380 to 4,433 s each on 16 vCPUs (AMD EPYC).", "ωB97M-V single points on 10 structures in the DFT code, with a search for lower electronic states (175 atoms): 25,811 s on 16 vCPUs (Intel Xeon).", "r²SCAN+rVV10 force constants by finite differences in the DFT code, 9 runs (23 to 175 atoms): 235 to 1,609 s each on 16 vCPUs (AMD EPYC, Intel Xeon).", "HSE06-D3(BJ) single point, with a search for lower electronic states (135 atoms): 24 s on one H100.", "a run of the DFT code that needed more memory (158 atoms): 419 s on 16 vCPUs (AMD EPYC).", "ωB97M-V single points on 10 structures in the DFT code, with a search for lower electronic states (158 atoms): 12,804 s on 32 vCPUs (Intel Xeon)."]}